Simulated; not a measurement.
{"series": "Monolayers with Bi on the site of a cation beside H as an adatom", "what_changes": "the host", "about": "These values are gathered from the members' own records, and the series may have further members that aren't given here. A pair of members is compared in the methods that have both. The methods disagree on it if two put it in opposite orders, each by more than any stated margin, and it's otherwise too close to tell if one is within that margin. Signs are counted likewise. A percentage is null where the mean size is within the margin. Agreement between methods doesn't show that they're right.", "quantities": [{"quantity": "the neutral defect's formation energy, with every element from its own phase, in eV", "methods_and_checks": ["Plane-wave DFT, of single defects or pairs in free-standing monolayers, in cells of 72 to 252 sites at Γ, with no spin–orbit coupling. Each charge's lowest shape and spin was searched for, and charged cells are corrected to a lone defect. HSE06, r²SCAN+rVV10 and rev-vdW-DF2 are relaxed on their own lattices. The screened hybrid, whose exact exchange follows the sheet's screening, is a single point on HSE06's structure. X_Y is X on a site of Y, v a vacancy, ad an adatom and i an interstitial. The levels missed their lab check, by about 15% of the gap against 12 that were measured on substrates, and ordered those no better than chance. HSE06's type of doping was right in 24 of 26 cases. No formation energy was checked against a measurement."], "members": [{"member": "Bi_B–H_ad in h-BN", "note": "The defect bends or strains the whole cell, so its energies depend on the cell's size, and a substrate would change them.", "HSE06": 5.54, "r²SCAN+rVV10": 5.38, "rev-vdW-DF2": 5.33}, {"member": "Bi_In–H_ad in InSe", "HSE06": 2.67, "r²SCAN+rVV10": 2.65, "rev-vdW-DF2": 2.39}, {"member": "Bi_Sn–H_ad in SnS₂", "HSE06": 0.98, "r²SCAN+rVV10": 1.04, "rev-vdW-DF2": 0.77}], "agreement": {"margin": 0.1, "all methods": {"on_each_member's_sign": {"agree": 3, "disagree": 0}, "on_each_pair's_order": {"agree": 3, "disagree": 0}}, "r²SCAN+rVV10 against HSE06": {"on_each_member's_sign": {"agree": 3, "disagree": 0}, "on_each_pair's_order": {"agree": 3, "disagree": 0}, "mean_difference": -0.04, "mean_absolute_difference_as_percent_of_the_mean_size": 2.6, "mean_absolute_difference_in_changes_between_members_as_percent_of_their_mean_size": 4.8}, "rev-vdW-DF2 against HSE06": {"on_each_member's_sign": {"agree": 3, "disagree": 0}, "on_each_pair's_order": {"agree": 3, "disagree": 0}, "mean_difference": -0.233, "mean_absolute_difference_as_percent_of_the_mean_size": 7.6, "mean_absolute_difference_in_changes_between_members_as_percent_of_their_mean_size": 1.5}}}, {"quantity": "the (+1/0) level, in eV above the middle of each method's own gap", "methods_and_checks": ["Plane-wave DFT, of single defects or pairs in free-standing monolayers, in cells of 72 to 252 sites at Γ, with no spin–orbit coupling. Each charge's lowest shape and spin was searched for, and charged cells are corrected to a lone defect. HSE06, r²SCAN+rVV10 and rev-vdW-DF2 are relaxed on their own lattices. The screened hybrid, whose exact exchange follows the sheet's screening, is a single point on HSE06's structure. X_Y is X on a site of Y, v a vacancy, ad an adatom and i an interstitial. The levels missed their lab check, by about 15% of the gap against 12 that were measured on substrates, and ordered those no better than chance. HSE06's type of doping was right in 24 of 26 cases. No formation energy was checked against a measurement."], "members": [{"member": "Bi_B–H_ad in h-BN", "note": "HSE06's gap is 5.67 eV.", "HSE06": -1.45, "screened hybrid": -1.34, "r²SCAN+rVV10": -1.76, "rev-vdW-DF2": -1.51}, {"member": "Bi_In–H_ad in InSe", "note": "HSE06's gap is 2.27 eV.", "HSE06": 0.34, "screened hybrid": 0.29, "r²SCAN+rVV10": 0.23, "rev-vdW-DF2": 0.43}, {"member": "Bi_Sn–H_ad in SnS₂", "note": "HSE06's gap is 2.52 eV.", "HSE06": -0.84, "screened hybrid": -0.84, "r²SCAN+rVV10": -0.83, "rev-vdW-DF2": -0.79}], "agreement": {"margin": 0.1, "all methods": {"on_each_member's_sign": {"agree": 3, "disagree": 0}, "on_each_pair's_order": {"agree": 3, "disagree": 0}}, "screened hybrid against HSE06": {"on_each_member's_sign": {"agree": 3, "disagree": 0}, "on_each_pair's_order": {"agree": 3, "disagree": 0}, "mean_difference": 0.02, "mean_absolute_difference_as_percent_of_the_mean_size": 6.1, "mean_absolute_difference_in_changes_between_members_as_percent_of_their_mean_size": 8.9}, "r²SCAN+rVV10 against HSE06": {"on_each_member's_sign": {"agree": 3, "disagree": 0}, "on_each_pair's_order": {"agree": 3, "disagree": 0}, "mean_difference": -0.137, "mean_absolute_difference_as_percent_of_the_mean_size": 16.3, "mean_absolute_difference_in_changes_between_members_as_percent_of_their_mean_size": 17.9}, "rev-vdW-DF2 against HSE06": {"on_each_member's_sign": {"agree": 3, "disagree": 0}, "on_each_pair's_order": {"agree": 3, "disagree": 0}, "mean_difference": 0.0267, "mean_absolute_difference_as_percent_of_the_mean_size": 7.6, "mean_absolute_difference_in_changes_between_members_as_percent_of_their_mean_size": 8.4}}}, {"quantity": "the (0/-1) level, in eV above the middle of each method's own gap", "methods_and_checks": ["Plane-wave DFT, of single defects or pairs in free-standing monolayers, in cells of 72 to 252 sites at Γ, with no spin–orbit coupling. Each charge's lowest shape and spin was searched for, and charged cells are corrected to a lone defect. HSE06, r²SCAN+rVV10 and rev-vdW-DF2 are relaxed on their own lattices. The screened hybrid, whose exact exchange follows the sheet's screening, is a single point on HSE06's structure. X_Y is X on a site of Y, v a vacancy, ad an adatom and i an interstitial. The levels missed their lab check, by about 15% of the gap against 12 that were measured on substrates, and ordered those no better than chance. HSE06's type of doping was right in 24 of 26 cases. No formation energy was checked against a measurement."], "members": [{"member": "Bi_B–H_ad in h-BN", "note": "HSE06's gap is 5.67 eV.", "HSE06": 1.51, "screened hybrid": 1.77, "r²SCAN+rVV10": 1.25, "rev-vdW-DF2": 1.26}, {"member": "Bi_In–H_ad in InSe", "note": "HSE06's gap is 2.27 eV. At the charge -1 the same atoms were 0.2 eV lower as another defect, in r²SCAN+rVV10's rough search, which isn't counted.", "HSE06": 0.63, "screened hybrid": 0.67, "r²SCAN+rVV10": 0.64, "rev-vdW-DF2": 0.5}, {"member": "Bi_Sn–H_ad in SnS₂", "note": "HSE06's gap is 2.52 eV.", "HSE06": 1.54, "screened hybrid": 1.55}], "agreement": {"margin": 0.1, "all methods": {"on_each_member's_sign": {"agree": 3, "disagree": 0}, "on_each_pair's_order": {"agree": 2, "disagree": 0, "too_close_to_tell": 1}}, "screened hybrid against HSE06": {"on_each_member's_sign": {"agree": 3, "disagree": 0}, "on_each_pair's_order": {"agree": 2, "disagree": 0, "too_close_to_tell": 1}, "mean_difference": 0.103, "mean_absolute_difference_as_percent_of_the_mean_size": 8.4, "mean_absolute_difference_in_changes_between_members_as_percent_of_their_mean_size": 27.5}, "r²SCAN+rVV10 against HSE06": {"on_each_member's_sign": {"agree": 2, "disagree": 0}, "on_each_pair's_order": {"agree": 1, "disagree": 0}, "mean_difference": -0.125, "mean_absolute_difference_as_percent_of_the_mean_size": 12.6, "mean_absolute_difference_in_changes_between_members_as_percent_of_their_mean_size": 30.7}, "rev-vdW-DF2 against HSE06": {"on_each_member's_sign": {"agree": 2, "disagree": 0}, "on_each_pair's_order": {"agree": 1, "disagree": 0}, "mean_difference": -0.19, "mean_absolute_difference_as_percent_of_the_mean_size": 17.8, "mean_absolute_difference_in_changes_between_members_as_percent_of_their_mean_size": 13.6}}}]}